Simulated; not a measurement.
{"formula": "BaSrBiFeO6", "space_group": "F-43m", "property": "magnetic ordering temperature, exchange couplings and magnons", "method": {"name": "r²SCAN linear response, with a classical Monte Carlo", "program": "The DFT code and UppASD 6.0.2", "known_error": "On insulators it came within a fifth of the measured ordering temperature for 10 of 16 in our first test, but within a quarter for only 3 of 11 in a second, where it gave 0.5 to 5 times the measured one."}, "notes": ["These values belong to the calculated collinear order, which may well not be the real one, and another order would have others.", "The spins are turned slightly, with all the electrons free to relax, and the energy is mapped on E = −Σ J e·e over pairs of unit vectors, so a positive J favours parallel spins.", "The response is on a k-mesh of 108 points, with 212 empty bands and a smearing of 0.05 eV.", "The response leaves out the U with which the crystal was relaxed.", "The model leaves out anisotropy, which can hold a collinear order against a small gain.", "The Curie–Weiss temperature is much rougher than an ordering temperature, and can have the wrong sign where couplings compete.", "A coupling's neighbours are the number of such pairs that an atom of its first site has, on average.", "With the same couplings, quantum spins S would have mean-field and Curie–Weiss temperatures (S + 1)/S times as large as these classical ones.", "For Cr, Mn, Fe and Ni, r²SCAN's couplings are about 1.1 to 1.7 times too strong (judging by Alaei et al., arXiv:2504.15764). Classical spins order too low, which partly hides that in the temperature.", "The values leave out spin–orbit coupling.", "The remaining notes are on the crystal's structure and ground state.", "In our tests on oxides, the gap in r²SCAN with a U missed measured ones by 0.5 eV on average, and was about as often too wide as too narrow.", "r²SCAN+U can choose the wrong magnetic order, or give one to a crystal that really has none."], "caution": "Some of these results are doubtful; see the notes after them.", "values": {"neel_temperature_K": null, "mean_field_temperature_K": null, "curie_weiss_temperature_K": -621, "model_keeps_the_order": false, "magnon_bandwidth_meV": null, "mean_spins_with_what_they_induce_μB": {"Fe": 4.74}, "chief_couplings": [{"pair": "Fe–Fe", "distance_Å": 5.79, "neighbours": 4, "spins": "parallel", "J_meV": -19.6}, {"pair": "Fe–Fe", "distance_Å": 5.79, "neighbours": 8, "spins": "opposed", "J_meV": -14.4}, {"pair": "Fe–Fe", "distance_Å": 8.19, "neighbours": 6, "spins": "parallel", "J_meV": 5.6}, {"pair": "Fe–Fe", "distance_Å": 10.03, "neighbours": 16, "spins": "opposed", "J_meV": 0.19}, {"pair": "Fe–Fe", "distance_Å": 10.03, "neighbours": 8, "spins": "parallel", "J_meV": -0.11}]}, "structure": {"cell": {"a": 8.191}, "sites": [["Ba", "4a", 0, 0, 0], ["Sr", "4b", 0.5, 0.5, 0.5], ["Bi", "4c", 0.25, 0.25, 0.25], ["Fe", "4d", 0.75, 0.75, 0.75], ["O", "24g", 0.5055, 0.25, 0.25]], "relaxed_in": "r²SCAN+U (U = 2.5 eV on Fe)", "starting_structure": "a calculated one from the Materials Project"}, "ground_state": {"method": "r²SCAN+U", "program": "dft", "energy_above_hull_meV_per_atom": 21, "magnetic_order": "antiferromagnetic"}, "notes_on_the_results": {"notes": ["In this calculation it is an insulator. That is judged on a k-mesh, between whose points so narrow a gap may close.", "All of one atom's couplings add up to: Fe +66.6 meV. In such a sum each counts as positive where it favours this order. The model fades them out between 7 and 14 Å, and each sum is of the faded ones, though the chief couplings are given whole. Pairs that the crystal's symmetry relates have different couplings in this order, which no Heisenberg model on a rigid lattice would give. One cause may be that the order strains the cell, so that the pairs' lengths differ from those listed by up to 0.02 Å. The couplings are therefore averaged, and then add up to: Fe +96.0 meV. In the model, parallel spins lie 128 meV per spin above this order, with the structure held.", "In the model this order is stable against every small turn, so no spiral, canting or other order lies lower. That is for the averaged couplings. With those that were calculated, a small turn lowers this order's energy markedly, so a canted state or another order may lie lower.", "In a classical Monte Carlo (UppASD) it orders at 211 K, against 371 K in mean field. Couplings that oppose this order cancel 41% of those that favour it. The Monte Carlo's figure is sensitive to errors in that share.", "Magnons, by UppASD's linear spin-wave theory without anisotropy: their band is 64 meV wide, and long waves travel at 39 km/s in the fastest direction and 19 in the slowest.", "Since the couplings that were calculated leave this order far from stable, neither its ordering temperatures nor its magnons count as values.", "The remaining notes are on the crystal's structure and ground state.", "In its magnetic order, a distortion strains the crystal by up to 0.2%, which is averaged out in the structure that is given."]}, "run_times": {"this_property": ["r²SCAN single point (20 atoms, 64 k-points, spin-polarised, light settings): 27 s on 4 vCPUs (AMD EPYC).", "r²SCAN single point with exchange couplings (20 atoms, 108 k-points, spin-polarised): 3.1 min on 16 vCPUs (AMD EPYC).", "UppASD, classical Heisenberg Monte Carlo temperature scan with the model's ground state and spin waves (2 spins and 78 couplings per cell, supercells of some thousands of spins): 33 s on 16 vCPUs (AMD EPYC).", "Together these used 60 vCPU-minutes."]}}